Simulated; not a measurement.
{"step": "ring-C6* → chain-C6*", "abbreviations": {"ring-C6": "a ring of bare carbon atoms, C6", "chain-C6": "a chain of bare carbon atoms, C6"}, "face": "IrAl(110)", "about": "Part of a survey of atoms and small clusters of C, B, Si and P, some with N or O, which a precursor or co-reactant might leave in the thermal atomic layer deposition of IrAl on itself. The slab was cut from the crystal at rev-vdW-DF2's lattice (a = 3.006 Å), and is 6.5 Å thick, with its lowest 50% of atoms held and Al and Ir outermost. In rev-vdW-DF2 it had the lowest surface energy, by only 1 to 3%, of 8 endings of 5 low-index faces that aren't polar, each in its smallest cell, at chemical potentials midway between those of the film's equilibria with its two neighbouring solids. In rev-vdW-DF2's tests of this slab with Cl, CO and an adatom, a finer k-mesh than the energies' moved an energy of adsorption by up to 0.04 eV (2.2%), a wider cell (where the site was the same) by 0.02 eV (1.0%), and more held layers by 0.08 eV (4.1%), where the percentages are of those energies' mean size.", "method": "Plane-wave PAW DFT in our DFT code. rev-vdW-DF2 made the structures and vibrations, from starts that learned potentials proposed, and r²SCAN+rVV10, optB88-vdW and RPBE are single points on those structures. optB88-vdW is close kin to rev-vdW-DF2, so their agreement shows little, and RPBE has no dispersion, so it binds large fragments too weakly. A star marks what is adsorbed. Each fragment is alone in its cell on a clean face, where a film that grows is crowded and rough. Energies are electronic, with no zero-point energy unless they say so. The slab is Al32Ir32, with its lowest 32 atoms held, in a cell of 1.02 nm² by 22.5 Å, with a dipole correction. Its k-mesh is 2×2 shifted for structures and 3×3 for energies, which are extrapolated from a Gaussian smearing of 0.2 eV. Each energy had a search for lower electronic states. rev-vdW-DF2's also tested for a magnet, and the other methods have spin only where it found one. Wavenumbers are with the slab held still, so by the reduced mass the stretch of a bond to one of its atoms is too low, by up to about half where that atom is much the lighter. Reactants and products are each at their lowest found, and apart, from runs that aren't among those timed here. Atoms count as bonded within 1.22 times the sum of their covalent radii plus 0.1 Å, and hollows of different stacking aren't told apart.", "search": "The learned potential PET-MAD began 18 scans and 40 guesses with the bonds half made, and refined the lowest, which it also tried at 24 other places. Another learned potential climbed from 32 copies of the lowest tops. DFT tried 3 of the lowest paths, and a lower one may exist. Moves between sites and conformers are taken to be faster than the step. One calculator jumped between all these structures, which is the likely cause of any warning on its trajectory's energy.", "known_errors": ["Against 15 barriers of small molecules on Ru, Rh, Ir and NiAl, derived from measurements (three are those of functionals that match molecular beams, one of them RPBE), the mean absolute error was 0.41 eV (46% of the mean size) in rev-vdW-DF2, 0.50 (55%) in r²SCAN+rVV10, 0.35 (39%) in optB88-vdW and 0.16 (18%) in RPBE. On average rev-vdW-DF2 put the 7 from the gas 0.56 eV (77%) too low, the 5 splittings on the surface 0.29 eV (31%) too low and the 3 recombinations 0.28 eV (22%) too high. In rev-vdW-DF2, 29 differences between them of over 0.2 eV (0.87 on average) were 58% off, and 86% had the right sign. So rev-vdW-DF2 missed our pass mark (0.2 eV and 25%, with differences under 50% off and 85% right in sign). RPBE met it. Trends between faces are barely tested. No measured case had a halogen, a precursor or a large ligand, or was on Mo or a silicide.", "No measured case had B, Si, P, a bare cluster or a C–C scission, and the error in an energy of formation grows with each atom.", "A random 162 steps were searched again on PET-MAD alone, about three times as hard and from another seed. In rev-vdW-DF2 its top was over 0.1 eV lower (about 14% of a typical barrier) in 24, and that much higher in 11. Only 10 of the lower ones were converged saddles that lead to the products, and those were at most 0.5 eV lower.", "As a test of the program alone, VASP made r²SCAN+rVV10 single points on the same structures for 1099 steps of smaller fragments without spin. Its barriers differed from our DFT code's by a mean 0.004 eV (0.6% of their mean size), and by at most 0.03."], "outcome": "The top is a saddle that was converged on DFT's forces, with a negative curvature along its mode. DFT relaxations from its two sides gave the structures before and after it. Those could stop at 0.05 eV/Å, so either may be a shelf and no true minimum.", "top_above_the_reactants_eV": {"rev-vdW-DF2": 0.62, "r²SCAN+rVV10": 0.55, "optB88-vdW": 0.58, "RPBE": 0.62, "range": "0.07 eV, 12% of their mean size (0.07 eV without RPBE)"}, "reaction_energy_eV": {"rev-vdW-DF2": -0.82, "r²SCAN+rVV10": -1.05, "optB88-vdW": -0.86, "RPBE": -1.1, "range": "0.28 eV, 29% of their mean size (0.23 eV without RPBE)", "signs": "agree"}, "rates": {"about": "By transition-state theory, at kT/h over the highest in free energy of the top and the two sides, with no tunnelling, diffusion or count of equivalent paths. Where two fragments meet, a constant is per site, and is to be multiplied by both coverages. The adsorbate's atoms vibrate harmonically on a rigid slab, with imaginary modes and those under 50 cm⁻¹ raised to that, which understates the entropy of what is loosely bound.", "°C": [200, 300, 400], "forward": {"rev-vdW-DF2_zero_point_change_to_the_top_eV": -0.04, "rev-vdW-DF2_prefactor_over_the_top_at_300_°C_per_s": "1.3e+13", "log10_rate_constant_per_s": {"rev-vdW-DF2": [6.8, 8.0, 8.8], "r²SCAN+rVV10": [7.6, 8.6, 9.3], "optB88-vdW": [7.2, 8.3, 9.1], "RPBE": [6.8, 8.0, 8.8], "range": [0.8, 0.6, 0.5], "range_without_RPBE": [0.8, 0.6, 0.5]}}, "backward": {"rev-vdW-DF2_zero_point_change_to_the_top_eV": 0.0, "rev-vdW-DF2_prefactor_over_the_top_at_300_°C_per_s": "3.5e+11", "log10_rate_constant_per_s": {"rev-vdW-DF2": [-3.8, -1.2, 0.6], "r²SCAN+rVV10": [-5.4, -2.5, -0.5], "optB88-vdW": [-3.8, -1.2, 0.6], "RPBE": [-6.7, -3.6, -1.4], "range": [2.9, 2.4, 2.0], "range_without_RPBE": [1.6, 1.3, 1.1]}}}, "in_rev-vdW-DF2": {"apart": {"ring-C6*": "C to 1 Al and 1 Ir (×2); C to 2 Al and 1 Ir (×2); C to 1 Ir (×2)", "chain-C6*": "C to 1 Al and 2 Ir (×2); C to 1 Ir (×2)"}, "along_the_path": {"before": {"eV_against_the_top_on_the_structures_mesh": -0.59, "parting_C1–C2_Å": 1.48, "bonded": "C to 1 Al and 1 Ir (×2); C to 2 Al and 1 Ir; C to 1 Ir (×2); C to 2 Al"}, "top": {"eV_against_the_top_on_the_structures_mesh": 0.0, "parting_C1–C2_Å": 2.07, "bonded": "C to 1 Al and 1 Ir (×4); C to 2 Al and 1 Ir; C to 2 Al"}, "after": {"eV_against_the_top_on_the_structures_mesh": -0.35, "parting_C1–C2_Å": 2.86, "bonded": "C to 1 Al and 2 Ir; C to 2 Al and 1 Ir; C to 1 Al and 1 Ir (×3); C to 1 Al"}}, "at_the_top": {"bonds_to_the_slab_Å": {"C1–Ir(s)": [1.97], "C1–Al(s)": [2.12], "C2–Al(s)": [2.06, 2.43], "C2–Ir(s)": [2.35], "C3–Ir(s)": [2.22], "C3–Al(s)": [2.43], "C4–Ir(s)": [2.07], "C4–Al(s)": [2.45], "C5–Al(s)": [2.04, 2.5], "C6–Ir(s)": [2.16], "C6–Al(s)": [2.22]}, "own_bonds_Å": {"C2–C3": 1.33, "C3–C4": 1.41, "C4–C5": 1.43, "C1–C6": 1.37, "C5–C6": 1.43}, "bader_charge_e": -2.52, "bader_charges_e": {"C1": -0.49, "C2": -0.66, "C3": -0.28, "C4": -0.19, "C5": -0.56, "C6": -0.34}, "work_function_eV": {"clean": 5.22, "with_it": 5.25}, "d_band_centre_of_the_bonded_atoms_when_clean_eV": -1.69, "largest_move_of_a_slab_atom_Å": 0.43, "wavenumbers_cm-1": "392i 193 265 295 340 385 407 439 488 544 577 601 767 955 1010 1159 1310 1516", "structure_Å": "C1 0.00 0.00 1.21; C2 0.93 -1.83 1.46; C3 2.20 -1.48 1.63; C4 2.98 -0.31 1.58; C5 2.34 0.97 1.65; C6 0.92 0.99 1.45; Al(s) 1.43 -0.26 -0.32; Ir(s) -1.37 -0.15 -0.19; Al(s) -0.42 -2.76 0.22; Ir(s) 2.33 -2.76 -0.18; Ir(s) 4.08 -0.38 -0.17; Al(s) 3.18 2.34 0.39; Ir(s) 0.29 2.26 -0.18"}}, "run_times": ["a search for a fragment's poses with the learned potential PET-MAD (70 atoms): 274 s on 16 vCPUs (AMD EPYC).", "a search for a step's saddles with the learned potential PET-MAD (70 atoms): 305 s on 16 vCPUs (Intel Xeon).", "rev-vdW-DF2 search for a saddle and its ends in our DFT code, with the learned potential PET-MAD choosing the steps, 2 runs (70 atoms): 187 to 332 s each on 16 vCPUs (AMD EPYC).", "rev-vdW-DF2 relaxation of a slab in our DFT code (64 atoms): 18 s on 16 vCPUs (AMD EPYC).", "rev-vdW-DF2 single point on a slab in our DFT code, with a search for lower electronic states, 3 runs (64 to 70 atoms): 18 to 520 s each on 16 vCPUs (AMD EPYC, Intel Xeon).", "r²SCAN+rVV10 single point on a slab in our DFT code, with a search for lower electronic states, 2 runs (64 to 70 atoms): 67 to 93 s each on 16 vCPUs (AMD EPYC).", "optB88-vdW single point on a slab in our DFT code, with a search for lower electronic states, 2 runs (64 to 70 atoms): 24 to 48 s each on 16 vCPUs (AMD EPYC).", "RPBE single point on a slab in our DFT code, with a search for lower electronic states, 2 runs (64 to 70 atoms): 18 to 42 s each on 16 vCPUs (AMD EPYC, Intel Xeon).", "searches for saddles and their ends with a learned potential, and not DFT (70 atoms): 9 s on one shared H100.", "rev-vdW-DF2 force constants of an adsorbate by finite differences in our DFT code (70 atoms): 531 s on 16 vCPUs (Intel Xeon)."]}